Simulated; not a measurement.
{"formula": "LuCo6Ge6", "space_group": "P6/mmm", "property": "orbital make-up of the electronic states", "method": {"name": "r²SCAN, with Löwdin's projections of the states", "program": "our DFT code", "known_error": "In our tests on 61 crystals, our DFT code and VASP agreed within 0.05 eV on a centre and 1 point on a share nine times in ten, but another choice of orbitals often changes a share by 10 to 60% of itself, and typically moves a centre by 0.1 eV, or by 0.3 for an early metal's d and 0.7 for a metal's p."}, "notes": ["Our DFT code projects the states on free atoms' orbitals, made orthogonal by Löwdin's method, and our own script averages over energy, so counts and shares are approximate.", "A shell's centre is the mean energy of the middle 80% of its filled states, over all its element's atoms, and its marks are the means around their 10% and 90% points. Its count includes its share of the bonds, so a formally empty shell has one too.", "Energies are from the Fermi level, and states are counted down to −12 eV, or −17 for Lu 5d, Ge 4s and Ge 4p. A shell may have gaps between its marks, so its centre is a mean and needn't be a level. Weight in a distant band can pull a mark far out, and the centre too.", "Densities of states are of both spins, and are converged to about 5%, except beside narrow peaks and in dips. Those at the Fermi level are averaged over about 0.1 eV, so beside a steep edge they take in its tail.", "The rest of the states lies in shells that aren't named, such as most elements' outer s, or in no orbital, as between the atoms. Most metals' empty p shells aren't projected on, so their neighbours' counts and shares take in part of that weight.", "The d shell of Lu is wide enough to take in part of the neighbours' states, so its weight in the filled states and at the Fermi level can be too high.", "r²SCAN puts Lu's filled 4f levels too high, so their centre is too shallow.", "These states are calculated without spin–orbit coupling, which would split Lu 4f.", "The remaining notes are on the crystal's structure and ground state.", "r²SCAN puts the magnetic metals Cr, Fe and Co too low in energy beside many of their compounds, so one that has been made can seem unstable, most of all where that element is among its competing phases."], "caution": "The crystal's structure or ground state is in some doubt; see the notes after the results.", "structure": {"cell": {"a": 5.041, "c": 7.748}, "sites": [["Lu", "1a", 0, 0, 0], ["Co", "6i", 0.5, 0, 0.2504], ["Ge", "2c", "1/3", "2/3", 0], ["Ge", "2d", "1/3", "2/3", 0.5], ["Ge", "2e", 0, 0, 0.3438]], "relaxed_in": "r²SCAN", "starting_structure": "a calculated one from the Materials Project"}, "values": {"filled_shells": {"Lu 5d": {"electrons_per_atom": 2.6, "centre_eV": -4.13, "lower_mark_eV": -9.8, "upper_mark_eV": -1.2}, "Lu 4f": {"electrons_per_atom": 14.0, "centre_eV": -5.03, "lower_mark_eV": -5.1, "upper_mark_eV": -4.9}, "Co 3d": {"electrons_per_atom": 8.0, "centre_eV": -1.94, "lower_mark_eV": -4.1, "upper_mark_eV": -0.6}, "Ge 4s": {"electrons_per_atom": 1.4, "centre_eV": -9.39, "lower_mark_eV": -12.1, "upper_mark_eV": -4.6}, "Ge 4p": {"electrons_per_atom": 2.9, "centre_eV": -4.27, "lower_mark_eV": -8.6, "upper_mark_eV": -1.7}}, "states_at_the_fermi_level_per_eV_per_atom": 0.24, "mean_states_per_eV_per_atom_in_ranges_from_the_fermi_level": {"−1.5 to 0 eV": 1.16, "−0.3 to 0 eV": 0.34, "0 to 0.3 eV": 0.33, "0 to 1.5 eV": 0.54}, "shares_at_the_fermi_level_percent": {"Co 3d": 71, "Ge 4p": 19, "Lu 5d": 5, "Ge 4s": 2, "the rest": 3}, "states_at_the_fermi_level_per_eV_per_atom_of_its_element": {"Lu 5d": 0.17, "Lu 4f": 0.001, "Co 3d": 0.37, "Ge 4s": 0.009, "Ge 4p": 0.097}}, "ground_state": {"method": "r²SCAN", "program": "our DFT code", "energy_above_hull_meV_per_atom": 54, "magnetic_order": "antiferromagnetic"}, "notes_on_the_results": {"notes": ["Within 1.5 eV of the Fermi level the density of states, per eV and atom and averaged over about 0.1 eV, is highest (1.92) at −0.90 eV. It stays above half of that from −1.43 to −0.38 eV. Within 1.5 eV of the Fermi level it is lowest (0.24) at the Fermi level.", "The remaining notes are on the crystal's structure and ground state.", "DFT often gives a metal weak moments that the real one lacks, so this one's may not be real."]}, "run_times": {"this_property": ["Our DFT code, r²SCAN single point with density of states (13 atoms, 320 k-points, 2,025-point k-mesh for the density of states, spin-polarised): 4.2 min on 16 vCPUs (AMD EPYC)."]}}